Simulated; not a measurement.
{"fragment": "Pt(CH2CHCH2)2", "formula": "PtC6H10", "covered_by": "CH3*, 6 in the cell, or 3.8 a nm²", "face": "PtSi(011)", "about": "Part of a network of reactions for the thermal atomic layer deposition of PtSi on itself. The slab was cut from the crystal at rev-vdW-DF2's lattice (a = 5.657, b = 3.626, c = 5.967 Å), and is 8.2 Å thick, with its lowest 50% of atoms held and Si outermost. In rev-vdW-DF2 it had the lowest surface energy of 37 endings of 9 low-index faces that aren't polar, each in its smallest cell, at chemical potentials midway between those of the film's equilibria with its two neighbouring solids. In rev-vdW-DF2's tests of this slab with Cl, CO and an adatom, a finer k-mesh than the energies' moved an energy of adsorption by up to 0.02 eV (1.4%), and more held layers by 0.11 eV (9.7%), where the percentages are of those energies' mean size.", "method": "Plane-wave PAW DFT in our DFT code. rev-vdW-DF2 made the structures and vibrations, from starts that learned potentials proposed, and r²SCAN+rVV10, optB88-vdW and RPBE are single points on those structures. optB88-vdW is close kin to rev-vdW-DF2, so their agreement shows little. RPBE has no dispersion, so it binds large fragments too weakly, to the slab and to each other. A star marks what is adsorbed. Energies are electronic, with no zero-point energy unless they say so. PET-MAD ran with D3 dispersion. The slab is Pt48Si48, with its lowest 48 atoms held, in a cell of 1.58 nm² by 25 Å, with a dipole correction. Its k-mesh is 2×2 shifted for structures and 2×2 shifted for energies, which are extrapolated from a Gaussian smearing of 0.2 eV. Each energy had a search for lower electronic states. rev-vdW-DF2's also tested for a magnet, and the other methods have spin only where it found one. In a bond or a structure the slab's atoms are marked (s) and the layer's (l), and z is from the slab's highest atom under the layer alone. Atoms count as bonded within 1.22 times the sum of their covalent radii plus 0.1 Å, and hollows of different stacking aren't told apart. Wavenumbers are with the slab held still, so by the reduced mass the stretch of a bond to one of its atoms is too low, by up to about half where that atom is much the lighter. The layer is held still too, so the stretch of a heavy atom's bond to one of its light atoms can be several times too low. The layer's copies are spectators, and whatever the equation names is added to them. Every structure has that same count, which stay whole on the slab but are arranged anew, and its energy is taken against the layer alone, as its own search arranged it, which needn't be the lowest way. What is added can squeeze the spectators into the rest of a small cell, which can cost more than on a wide face at this coverage. Only a metal atom that is added, bare or in a complex, may bond to spectators, and not if one of its ligands is their like. Any other bond to one counts as another species, and so as another step. Whether such a layer would form, or last at a process's temperature, isn't tested here.", "the_layer_alone_in_rev-vdW-DF2": {"copies_by_their_bonds": {"C to 1 Si": 6}}, "known_errors": ["Against 9 binding energies of H, O and small molecules on Ru, Rh and Ir, derived from measurements, the mean absolute error was 0.33 eV (29% of the mean size) in rev-vdW-DF2, 0.49 (43%) in r²SCAN+rVV10, 0.33 (29%) in optB88-vdW and 0.29 (25%) in RPBE. In rev-vdW-DF2, all of them were too strong. RPBE's error is mostly that of NH₃ and two alkanes, which it binds too weakly or not at all. In rev-vdW-DF2, 7 differences between them of over 0.2 eV (0.61 on average) were 25% off, and 100% had the right sign. So rev-vdW-DF2 missed our pass mark (0.2 eV and 25%, with differences under 50% off and 85% right in sign). Trends between faces are barely tested. No measured case had a halogen, a precursor or a large ligand, or was on Mo or a compound.", "In all 26 whole reactions that were checked against tabulated enthalpies (of metal halides, carbonyls and RuO₄), all four methods put the way from the gaseous precursor to the film too far uphill, by a mean 1.6 to 1.9 eV a molecule (47% to 57% of the mean size). Their spread doesn't show this error, and how it's shared among the steps is unknown.", "That check is of clean faces. Among spectators only two values were checked, water's binding among O on Ru and CO's barrier to burning among O on Rh (with 0.44 of a layer, against the measured 0.5), and the mean absolute error was 0.18 eV (20% of the mean size) in rev-vdW-DF2, 0.33 (37%) in r²SCAN+rVV10, 0.18 (21%) in optB88-vdW and 0.27 (30%) in RPBE. These are too few for a pass.", "A lower arrangement may exist. A fragment that is no step's reactant has seldom had such a start.", "Of 161 random states and tops on covered faces, a search twice as long from another seed found one lower by over 0.1 eV for 29 (18%), by 1.12 eV at most, and only a higher one for 25. It found one for 1 of the 2 that had none.", "In 14 random cases with no spin in the narrower cells, VASP's r²SCAN+rVV10 gave the saddles' heights over their two ends within 0.008 eV of this program's on average (1.0% of their mean size), and 0.04 eV at worst."], "search": "The learned potential PET-MAD relaxed 56 starts, and then 32 changes to the lowest. The starts brought the free molecule down onto the layer or into a hole in it, or took its poses from the clean face, so a lower form may lie behind a barrier. Another learned potential relaxed the lowest again. DFT relaxed 4 of the proposed structures.", "reaction": "Pt(CH2CHCH2)2(g) → Pt(CH2CHCH2)2*", "its_energy_eV": {"covered": {"rev-vdW-DF2": -2.3, "r²SCAN+rVV10": -2.69, "optB88-vdW": -2.35, "RPBE": -0.29, "range": "2.40 eV, 126% of their mean size (0.39 eV without RPBE)", "signs": "agree"}, "clean": {"rev-vdW-DF2": -3.88, "r²SCAN+rVV10": -4.45, "optB88-vdW": -3.94, "RPBE": -2.41}}, "rise_from_the_clean_face_eV": {"rev-vdW-DF2": 1.58, "r²SCAN+rVV10": 1.76, "optB88-vdW": 1.59, "RPBE": 2.12, "range": "0.54 eV, 31% of their mean size (0.18 eV without RPBE)", "signs": "agree"}, "entrance": "PET-MAD pressed the molecule through the layer onto the slab and lifted it off in several ways, and DFT relaxed only the highest point of the lowest one or two, with the height of its centre held and springs that keep its bonds from stretching far, which can raise it. A point whose layer then moved by over 0.8 Å is passed over, so the easiest way in may be lower. It lay 4.5 Å from the slab, and at -0.19 eV against the free molecule in rev-vdW-DF2. So no clear barrier over the gas was seen, but the potential may hide one further in.", "in_rev-vdW-DF2": {"bonded": "Pt to 2 Pt and 1 Si; C to 1 Si (×2)", "bonded_on_the_clean_face": "Pt to 2 Pt and 1 Si; C to 1 Si (×2)", "bonds_to_the_slab_Å": {"Pt1–Si(s)": [2.38], "Pt1–Pt(s)": [2.97, 2.99], "C7–Si(s)": [1.91], "C10–Si(s)": [1.92]}, "own_bonds_Å": {"Pt1–C2": 2.17, "Pt1–C5": 2.26, "C2–C5": 1.41, "C5–C7": 1.5, "Pt1–C13": 2.33, "C10–C13": 1.51, "Pt1–C15": 2.22, "C13–C15": 1.4}, "bader_charge_e": -1.43, "bader_charges_e": {"Pt1": -0.18, "C2": -0.07, "C5": -0.05, "C7": -0.61, "C10": -0.62, "C13": -0.07, "C15": -0.09}, "work_function_eV": {"the_layer_alone": 4.23, "with_it": 3.81}, "to_the_nearest_spectators_Å": ["H11–H(l) 2.03", "H8–H(l) 2.34", "H12–H(l) 2.50"], "structure_Å": "Pt1 0.00 0.00 1.60; C2 -1.14 -0.49 3.38; H3 -0.64 -1.29 3.93; H4 -1.32 0.42 3.95; C5 -1.98 -0.83 2.31; H6 -2.79 -0.13 2.06; C7 -2.19 -2.24 1.82; H8 -3.09 -2.66 2.30; H9 -1.33 -2.88 2.07; C10 2.91 -1.47 1.72; H11 2.24 -2.26 2.10; H12 3.85 -1.53 2.30; C13 2.30 -0.11 1.95; H14 2.75 0.72 1.39; C15 1.60 0.18 3.12; H16 1.53 1.21 3.49; H17 1.48 -0.59 3.88; Pt(s) -0.57 -1.12 -1.12; Pt(s) 0.96 1.28 -0.91; Si(s) -1.38 1.01 -0.06; Si(s) -2.52 -2.29 -0.06; Si(s) 3.41 -1.88 -0.09; H(l) 2.83 -4.19 2.24; H(l) -5.22 -3.61 2.11; H(l) 5.36 0.46 2.36"}, "run_times": ["a search for a fragment's layers with the learned potential PET-MAD (176 atoms): 6,573 s on 16 vCPUs (AMD EPYC).", "anneals by molecular dynamics, and relaxations with a learned potential, and not DFT (120 atoms): 118 s on one shared H100.", "relaxations with a learned potential, and not DFT, 2 runs (120 to 137 atoms): 1 s each on one shared H100.", "rev-vdW-DF2 relaxation of a slab in our DFT code, 9 runs (120 to 137 atoms): 216 to 788 s each on 16 vCPUs (AMD EPYC, Intel Xeon).", "rev-vdW-DF2 single point on a slab in our DFT code, with a search for lower electronic states, 7 runs (120 to 137 atoms): 105 to 1,093 s each on 16 vCPUs (AMD EPYC, Intel Xeon).", "a search for a fragment's poses with the learned potential PET-MAD (113 atoms): 1,345 s on 16 vCPUs (AMD EPYC).", "a search for a fragment's poses among spectators with the learned potential PET-MAD (137 atoms): 1,231 s on 16 vCPUs (Intel Xeon).", "r²SCAN+rVV10 single point on a slab in our DFT code, with a search for lower electronic states, 4 runs (120 to 137 atoms): 165 to 341 s each on 16 vCPUs (AMD EPYC, Intel Xeon).", "optB88-vdW single point on a slab in our DFT code, with a search for lower electronic states, 4 runs (120 to 137 atoms): 70 to 205 s each on 16 vCPUs (AMD EPYC, Intel Xeon).", "RPBE single point on a slab in our DFT code, with a search for lower electronic states, 4 runs (120 to 137 atoms): 29 to 58 s each on 16 vCPUs (AMD EPYC, Intel Xeon).", "rev-vdW-DF2 force constants of an adsorbate by finite differences in our DFT code, 3 runs (137 atoms): 1,167 to 1,574 s each on 16 vCPUs (Intel Xeon).", "rev-vdW-DF2 relaxation with a molecule's height held in our DFT code, with the learned potential PET-MAD choosing the steps, 2 runs (137 atoms): 370 to 555 s each on 16 vCPUs (AMD EPYC, Intel Xeon)."]}